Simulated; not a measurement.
{"formula": "Ag2CdSnSe2S2", "space_group": "C2", "property": "quasiparticle band gap", "method": {"name": "G₀W₀ from r²SCAN with the DFT code's correction for the incomplete basis, without phonons or spin–orbit coupling, but for the values that name the coupling", "program": "The DFT code, with the basis correction from", "known_error": "In our tests on 29 compounds of Ag, G₀W₀ from r²SCAN with the basis correction and the self-energy's diagonal alone missed 16 measured band gaps by 0.2 eV on average (by 7% in the median) and by 0.4 at worst, and was too wide in 4 and too narrow in 12. It lay from 0.27 eV below to 0.70 eV above the 13 measured optical gaps, which excitons can lower, and differed from them by 9% in the median. Spin–orbit coupling was included in those tests."}, "notes": ["For the gap with spin–orbit coupling, each band edge is moved as the coupling moves it in r²SCAN."], "values": {"band_gap_eV": 1.17, "gap_type": "direct", "valence_top_at": "Γ", "conduction_bottom_at": "Γ", "least_direct_gap_eV": 1.17, "numerical_error_eV": 0.25, "quasiparticle_weight_at_valence_top": 0.73, "quasiparticle_weight_at_conduction_bottom": 0.76, "gap_between_the_same_states_in_r²SCAN_eV": 0.44, "gap_between_the_same_states_with_bare_exchange_eV": 6.4, "band_gap_with_spin_orbit_eV": 1.15, "least_direct_gap_with_spin_orbit_eV": 1.15}, "structure": {"cell": {"a": 13.42, "b": 5.813, "c": 5.84, "beta": 115.35}, "sites": [["Ag", "4c", 0.2498, 0, 0.2867], ["Cd", "2a", 0, 0.5089, 0], ["Sn", "2b", 0, 0.0143, 0.5], ["Se", "4c", 0.1295, 0.7674, 0.867], ["S", "4c", 0.1168, 0.2491, 0.372]], "relaxed_in": "r²SCAN+rVV10", "starting_structure": "a calculated one from the Open Quantum Materials Database"}, "ground_state": {"method": "r²SCAN+rVV10", "program": "dft", "energy_above_hull_meV_per_atom": 20, "band_gap_eV": 0.4, "band_gap_with_spin_orbit_eV": 0.38, "magnetic_order": "none"}, "notes_on_the_results": {"notes": ["G₀W₀ starts from r²SCAN without rVV10, whose gap on this structure is 0.44 eV.", "On 180 k-points, with the screening and the empty bands cut off at 100 eV, G₀W₀'s gap is an unconverged 0.85 eV between the final edge states. Extrapolating the mesh, from 72 and 180 points, changes that by +0.05 eV. The DFT code's own correction for the incomplete basis, taken from two further runs on 72 k-points, one without it and one with it and with the program's own choice of bands and screening cutoff, changes it by +0.27 eV. The numerical error is about ±0.25 eV, mostly from the basis. The basis's share of that error isn't measured for this crystal, but is taken as 40% of the correction, and at least 0.25 eV.", "The compact d levels of Ag converge very slowly with the basis in GW, so where they form a band edge, the gap rests on the DFT code's correction for that basis, and may be off by a few tenths of an eV.", "Spin–orbit coupling changes r²SCAN's gap by under 0.02 eV.", "As is usual, this G₀W₀ takes only the self-energy's diagonal, and linearises the quasiparticle equation. The weights Z are from the runs without the basis correction.", "The DFT code gives the quasiparticle levels and their correction for the basis, and our own scripts extrapolate them in k-points and interpolate them onto a denser mesh of k-points."]}, "run_times": {"this_property": ["G₀W₀@r²SCAN quasiparticle energies with their ground state, 2 runs (8 atoms, 525 bands, 100 eV screening cutoff): 17 s (30 k-points) and 56 s (72 k-points) on 16 vCPUs (Intel Xeon).", "G₀W₀@r²SCAN quasiparticle energies with their ground state (8 atoms, 180 k-points, 525 bands, 100 eV screening cutoff): 69 s on 60 vCPUs (AMD EPYC).", "r²SCAN+rVV10 single point with band energies, 2 runs (8 atoms, 120 k-points): 18 s (bands at 32 k-points) and 28 s (bands at 48 k-points) on 4 vCPUs (Intel Xeon).", "G₀W₀@r²SCAN quasiparticle energies without the basis correction, with their ground state (8 atoms, 72 k-points, 525 bands, 100 eV screening cutoff): 3.1 min on 4 vCPUs (Intel Xeon).", "G₀W₀@r²SCAN quasiparticle energies with the basis correction, with their ground state (8 atoms, 72 k-points, 328 bands, 100 eV screening cutoff): 2.9 min on 4 vCPUs (Intel Xeon).", "r²SCAN single point, 2 runs (8 atoms): 11 s (48 k-points) and 24 s (200 k-points) on 4 vCPUs (AMD EPYC).", "r²SCAN single point with band energies (8 atoms, 120 k-points, bands at 194 k-points): 16 s on 16 vCPUs (AMD EPYC).", "r²SCAN single point with band energies (8 atoms, 120 k-points, bands at 5 k-points): 17 s on 4 vCPUs (AMD EPYC).", "r²SCAN+SOC single point with band energies (8 atoms, 75 k-points, with a search for the band edges over many further k-points): 28 s on 16 vCPUs (Intel Xeon).", "Together these used 2.2 vCPU-hours."]}}